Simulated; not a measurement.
{"formula": "Fe3Ir3Si2", "space_group": "R3m", "property": "relaxed structure and formation energy", "method": {"name": "r²SCAN", "program": "our DFT code", "known_error": "On magnetic metals in our tests, it missed measured formation enthalpies by 0.08 eV per atom and volumes by 2% on average. Its competing phases and elements may have used any of our builds. Put on one zero, their energies agreed within 0.13 meV per atom in nine of ten, but about one magnetic run in fifty ended in another state."}, "notes": ["A learned potential took the relaxation's first steps, and DFT finished it. No distortion of lower symmetry was looked for, except any that an order of spins or orbitals brings, so the crystal may be unstable against one.", "The values with spin–orbit coupling rest on a further run, with no atom moved and the spins started along c. All the others leave it out. In our tests on six compounds, our DFT code and VASP differed by 0.01 eV per atom on average in the coupling's effect on the formation energy.", "The hull is built from a list of measured and predicted phases of these elements, in the same method. Most of those were relaxed by a learned potential and then loosely by DFT, which in a few left the potential's cell as it was.", "In our tests the cohesive energies of 22 transition metals missed by 0.4 eV per atom on average, and a compound carries its elements' errors in proportion.", "The states at the Fermi level are averaged over about 0.1 eV.", "A label such as Fe1 counts that element's sites, in the structure's order.", "The formation energy is relative to ferromagnetic bcc Fe, fcc Ir and diamond Si.", "Our list of phases has no other structure of this formula, so none was compared.", "r²SCAN puts the magnetic metals Cr, Fe and Co too low in energy beside many of their compounds, so one that has been made can seem unstable, most of all where that element is among its competing phases. In our tests, the formation energies of CoSb, Co₂P, Zr₂Co, HfCo₂, FeGe, FeSi and Cr₃Si lay about 0.1 to 0.2 eV per atom above measured ones, but those of Pt's alloys with Cr or Fe (CrPt₃, FePt, FePt₃ and Fe₃Pt) lay about as far below.", "r²SCAN can give a metal moments that are too large, or that the real one lacks, and can choose the wrong order."], "values": {"formation_energy_eV_per_atom": -0.37, "energy_above_hull_meV_per_atom": 79, "cohesive_energy_eV_per_atom": 5.96, "band_gap_eV": 0.0, "states_at_fermi_level_per_eV_per_atom": 0.49, "unenhanced_sommerfeld_coefficient_mJ_per_K2_per_mol_of_atoms": 1.14, "density_g_per_cm3": 12.99, "volume_Å3_per_atom": 12.79, "magnetic_order": "ferromagnetic", "kind_of_order_is_decided_in_this_method": true, "net_moment_μB_per_formula_unit": 10.57, "formation_energy_with_spin_orbit_eV_per_atom": -0.355, "band_gap_with_spin_orbit_eV": 0.0, "states_at_fermi_level_with_spin_orbit_per_eV_per_atom": 0.45, "dimensions_of_bonding": 3, "is_polar": true, "nearest_neighbours_Å": {"Fe–Fe": 2.45, "Fe–Si": 2.5, "Fe–Ir": 2.51, "Ir–Si": 2.52}, "neighbours": {"Fe1": "1 Fe at 2.45 Å, 7 Ir (3 at 2.51, 3 at 2.59 and 1 at 2.63 Å) and 3 Si at 2.92 Å", "Fe2": "4 Fe (1 at 2.45 and 3 at 2.53 Å), 4 Si (1 at 2.50 and 3 at 2.53 Å) and 6 Ir (3 at 2.96 and 3 at 2.97 Å)", "Fe3": "5 Ir (1 at 2.52, 3 at 2.59 and 1 at 2.61 Å), 3 Fe at 2.53 Å and 6 Si (3 at 2.87 and 3 at 2.95 Å)", "Ir1": "7 Fe (3 at 2.51, 1 at 2.52 and 3 at 2.96 Å), 4 Si at 2.58 Å and 3 Ir at 2.94 Å", "Ir2": "4 Si (3 at 2.56 and 1 at 2.64 Å), 4 Fe (3 at 2.59 and 1 at 2.61 Å) and 6 Ir (3 at 2.92 and 3 at 2.94 Å)", "Ir3": "4 Si (3 at 2.52 and 1 at 2.53 Å), 7 Fe (3 at 2.59, 1 at 2.63 and 3 at 2.97 Å) and 3 Ir at 2.92 Å", "Si1": "4 Fe (1 at 2.50 and 3 at 2.95 Å) and 7 Ir (3 at 2.52, 3 at 2.56 and 1 at 2.58 Å)", "Si2": "5 Ir (1 at 2.53, 3 at 2.58 and 1 at 2.64 Å) and 9 Fe (3 at 2.53, 3 at 2.87 and 3 at 2.92 Å)"}, "lowest_mixture_of_other_formulas": [{"formula": "Fe2IrSi", "space_group": "P4/nmm", "share_of_atoms": 0.429, "formation_energy_eV_per_atom": -0.399, "structure_is_from": "our own calculations"}, {"formula": "Ir3Si2", "space_group": "P-3m1", "share_of_atoms": 0.357, "formation_energy_eV_per_atom": -0.68, "structure_is_by_analogy": true}, {"formula": "Fe3Ir", "space_group": "P4/mmm", "share_of_atoms": 0.214, "formation_energy_eV_per_atom": -0.164, "structure_is_by_analogy": true}], "energy_above_that_mixture_meV_per_atom": 79}, "structure": {"cell": {"a": 4.161, "c": 20.465}, "sites": [["Fe", "3a", 0, 0, 0], ["Fe", "3a", 0, 0, 0.1196], ["Fe", "3a", 0, 0, 0.4913], ["Ir", "3a", 0, 0, 0.3681], ["Ir", "3a", 0, 0, 0.6188], ["Ir", "3a", 0, 0, 0.8714], ["Si", "3a", 0, 0, 0.2418], ["Si", "3a", 0, 0, 0.748]], "relaxed_in": "r²SCAN", "before_relaxation": {"source": "a guess, made by putting other elements into another crystal's structure, and relaxing or resizing it with learned potentials", "space_group": "R3m", "cell": {"a": 4.167, "c": 20.433}, "sites": [["Fe", "3a", 0, 0, 0], ["Fe", "3a", 0, 0, 0.12], ["Fe", "3a", 0, 0, 0.4913], ["Ir", "3a", 0, 0, 0.3686], ["Ir", "3a", 0, 0, 0.6187], ["Ir", "3a", 0, 0, 0.8712], ["Si", "3a", 0, 0, 0.2413], ["Si", "3a", 0, 0, 0.7479]]}}, "notes_on_the_results": {"notes": ["The relaxed crystal is itself among the listed phases, one built by analogy with a form of Fe₃Co₃Si₂."]}, "run_times": {"relaxation_and_ground_state": ["The learned potential PET-OMat, first guess at the structure, which DFT may not use (8 atoms): 8 s on 4 vCPUs (AMD EPYC).", "Our DFT code, r²SCAN single point, 9 runs (8 atoms): from 9 s (108 k-points, spin-polarised) to 49 s (864 k-points, spin-polarised) on 4 vCPUs (Intel Xeon), summing to 3.6 min.", "Our DFT code, r²SCAN single point, 14 runs (spin-polarised): from 7 s (16 atoms, 256 k-points, light settings) to 83 s (32 atoms, 128 k-points, light settings) on 16 vCPUs, summing to 5.5 min.", "Our DFT code, r²SCAN relaxation, 4 runs (spin-polarised): from 8 s (8 atoms, 392 k-points, 5 steps) to 53 s (16 atoms, 200 k-points, 6 steps) on 16 vCPUs, summing to 1.9 min.", "Our DFT code, r²SCAN single point with band energies (8 atoms, 864 k-points, bands at 213 k-points, spin-polarised): 23 s on 16 vCPUs (Intel Xeon).", "Our DFT code, r²SCAN single point with band energies (8 atoms, 864 k-points, bands at 8 k-points, spin-polarised): 39 s on 4 vCPUs (Intel Xeon).", "Our DFT code, r²SCAN single point with density of states (8 atoms, 196 k-points, 1,568-point k-mesh for the density of states, spin-polarised): 14 s on 16 vCPUs (Intel Xeon).", "Our DFT code, r²SCAN+SOC single point with density of states (8 atoms, 196 k-points, 1,568-point k-mesh for the density of states): 36 s on 16 vCPUs (Intel Xeon).", "Together these used 2.6 vCPU-hours."]}}